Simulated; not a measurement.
{"formula": "Co2NiAl", "space_group": "I-4m2", "property": "orbital make-up of the electronic states", "method": {"name": "r²SCAN, with Löwdin's projections of the states", "program": "our DFT code", "known_error": "In our tests on 61 crystals, our DFT code and VASP agreed within 0.05 eV on a centre and 1 point on a share nine times in ten, but another choice of orbitals often changes a share by 10 to 60% of itself, and typically moves a centre by 0.1 eV, or by 0.3 for an early metal's d and 0.7 for a metal's p."}, "notes": ["Our DFT code projects the states on free atoms' orbitals, made orthogonal by Löwdin's method, and our own script averages over energy, so counts and shares are approximate.", "A shell's centre is the mean energy of the middle 80% of its filled states, over all its element's atoms, and its marks are the means around their 10% and 90% points. Its count includes its share of the bonds, so a formally empty shell has one too.", "Energies are from the Fermi level, and states are counted down to −12 eV, or −17 for Al 3p. A shell may have gaps between its marks, so its centre is a mean and needn't be a level. Weight in a distant band can pull a mark far out, and the centre too.", "Densities of states are of both spins, and are converged to about 5%, except beside narrow peaks and in dips. Those at the Fermi level are averaged over about 0.1 eV, so beside a steep edge they take in its tail.", "The rest of the states lies in shells that aren't named, such as most elements' outer s, or in no orbital, as between the atoms. Most metals' empty p shells aren't projected on, so their neighbours' counts and shares take in part of that weight.", "The remaining notes are on the crystal's structure and ground state.", "r²SCAN puts the magnetic metals Cr, Fe and Co too low in energy beside many of their compounds, so one that has been made can seem unstable, most of all where that element is among its competing phases.", "r²SCAN can give a metal moments that are too large, or that the real one lacks, and can choose the wrong order."], "caution": "The crystal's structure or ground state is in some doubt; see the notes after the results.", "structure": {"cell": {"a": 3.985, "c": 5.754}, "sites": [["Co", "2a", 0, 0, 0], ["Co", "2c", 0, 0.5, 0.25], ["Ni", "2b", 0, 0, 0.5], ["Al", "2d", 0, 0.5, 0.75]], "relaxed_in": "r²SCAN", "starting_structure": "a calculated one from the Alexandria database"}, "values": {"filled_shells": {"Co 3d": {"electrons_per_atom": 7.8, "centre_eV": -2.9, "lower_mark_eV": -4.8, "upper_mark_eV": -1.0}, "Ni 3d": {"electrons_per_atom": 8.9, "centre_eV": -2.53, "lower_mark_eV": -4.3, "upper_mark_eV": -1.2}, "Al 3p": {"electrons_per_atom": 2.7, "centre_eV": -4.15, "lower_mark_eV": -7.2, "upper_mark_eV": -1.2}}, "states_at_the_fermi_level_per_eV_per_atom": 0.74, "mean_states_per_eV_per_atom_in_ranges_from_the_fermi_level": {"−1.5 to 0 eV": 0.71, "−0.3 to 0 eV": 0.52, "0 to 0.3 eV": 0.9, "0 to 1.5 eV": 0.76}, "shares_at_the_fermi_level_percent": {"Co 3d": 62, "Ni 3d": 21, "Al 3p": 9, "the rest": 8}, "states_at_the_fermi_level_per_eV_per_atom_of_its_element": {"Co 3d": 0.91, "Ni 3d": 0.63, "Al 3p": 0.27}}, "ground_state": {"method": "r²SCAN", "program": "our DFT code", "energy_above_hull_meV_per_atom": 91, "magnetic_order": "ferromagnetic"}, "notes_on_the_results": {"notes": ["Within 1.5 eV of the Fermi level the density of states, per eV and atom and averaged over about 0.1 eV, is highest (1.30) at the lower end of that range. Within 1.5 eV of the Fermi level it is lowest (0.31) at −0.80 eV.", "The remaining notes are on the crystal's structure and ground state.", "The crystal's relaxation moved far from the starting structure.", "The crystal's structure is within 0.1 Å of space group F-43m."]}, "run_times": {"this_property": ["Our DFT code, r²SCAN single point with density of states (4 atoms, 17×17×17 k-mesh, 23×23×23 k-mesh for the density of states, spin-polarised): 4.6 min on 16 vCPUs (Intel Xeon)."]}}